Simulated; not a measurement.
{"formula": "SrCuScSe2S", "space_group": "Cmcm", "property": "point defect", "of": {"defect": "interstitial H"}, "method": {"name": "r²SCAN supercell at one k-point, searched from several starting structures in PBEsol, corrected for its size, and set against HSE06's band edges", "program": "VASP 6.6.1, with our DFT code for the band edges and the permittivity, and pydefect 0.10.1 for the correction", "known_error": "Hydrogen's levels were 0.07 eV from measured ones on average in eight semiconductors; formation energies were 0.5 eV off for Schottky and Frenkel pairs, nearly all in halides, and a like calculation of neutral oxygen vacancies was 0.8 eV off."}, "notes": ["Charges from +1 to −1 were calculated, in a supercell of 60 atoms whose images lie 9.9 Å apart. There, at one mean-value k-point, away from Γ, VASP relaxed twelve defect structures with PBEsol, and then, with r²SCAN, the best at each charge that the defect held. A relaxation stops, often at its first step in the second functional, once it is predicted to gain under 4 meV more in the first or 8 meV in the second, and that gain is counted. One that runs out of steps may have up to 50 meV left. The size correction (after Kumagai and Oba) uses a static permittivity of 14 to 21 by axis.", "H₂ is taken as no richer than at 1000 K and 1 bar, and all else is at 0 K. Steam and hydrogen's other gaseous compounds are counted only as solids at 0 K, so in a crystal that hydrogen reduces easily the true formation energy is higher.", "Only its likeliest places were calculated, so a lower one may have been missed. Only the nearest neighbours are listed, so longer bonds may be left out.", "The remaining notes are on the crystal's structure and ground state.", "r²SCAN puts Cu's and Ag's filled d levels too high, so such a compound's gap is typically 0.6 to 1.1 eV too narrow, and can close."], "values": {"host_band_gap_eV": 1.62, "stable_charges": [1, -1], "transition_levels": [{"charges": "+1/-1", "above_valence_band_eV": 1.13, "below_conduction_band_eV": 0.48}], "formation_energy_with_fermi_level_at_valence_band_top_eV": {"+1": 1.26, "0": 2.51, "-1": 3.52}, "formation_energy_with_fermi_level_in_mid_gap_eV": 2.06, "growth_for_these_energies": {"favours_the_defect": "most", "chemical_potentials_from_elements_at_0_K_eV": {"H": -0.71}, "in_equilibrium_with": ["H₂ gas at 1000 K and 1 bar"]}, "capture_of_a_carrier": {"charge_before": -1, "captures": "hole", "zero_phonon_line_eV": 1.01, "relaxation_energy_eV": 0.53, "mean_phonon_energy_meV": 58, "huang_rhys_factor": 9.1, "classical_barrier_to_nonradiative_capture_eV": 0.11, "emission_peak_if_radiative_eV": 0.48, "emission_width_at_300_K_eV": 0.46}}, "structure": {"cell": {"a": 3.935, "b": 13.292, "c": 9.914}, "sites": [["Sr", "4c", 0, 0.2606, 0.25], ["Cu", "4c", 0, 0.5253, 0.25], ["Sc", "4a", 0, 0, 0], ["Se", "8f", 0, 0.3635, 0.5564], ["S", "4c", 0, 0.9319, 0.25]], "relaxed_in": "r²SCAN", "starting_structure": "a calculated one from the Open Quantum Materials Database"}, "ground_state": {"method": "r²SCAN", "program": "our DFT code", "energy_above_hull_meV_per_atom": 0, "magnetic_order": "none"}, "notes_on_the_results": {"notes": ["Aligned by the mean electrostatic potential, HSE06's valence-band top lies 0.49 eV below r²SCAN's, and its conduction-band bottom 0.15 eV above r²SCAN's, whose gap is 0.98 eV with the supercell's settings. Unless it is said below, a deep level stays put while those edges move, so its depth changes by that edge's shift.", "The level (+1/−1) takes more than one electron at once (negative U), and there the charge 0 lies 0.12 eV higher.", "At a charge of +1, it has 1 Se at 1.51 Å. At a charge of −1, it has 1 Cu at 1.77 Å and 2 Sc at 1.91 Å.", "At a charge of −1 the defect can capture a hole from the valence-band top, which frees 1.01 eV. The atoms then move, by 2.5 amu^½ Å in mass-weighted distance, and give 0.53 eV to phonons, so the emission peaks at 0.48 eV. Of that relaxation, 0.13 eV is the correction for the cell's size, mostly for the ions' polarisation beyond it. The motion and its forces are only those within the cell. By the forces that set off that motion, the phonons' mean energy is 58 meV, and so the Huang–Rhys factor is 9.1. That makes the band 0.41 eV wide at half its height in the cold, and 0.46 eV at 300 K. The two states' parabolas cross 0.11 eV up, which is the classical barrier to capture without light. Any error in HSE06's gap passes into these energies. This capture is at the level (0/−1), 1.01 eV above the valence-band top and 0.60 eV below the conduction-band bottom. That isn't among the levels above, since the state at a charge of 0 misses being stable by 0.12 eV where it comes nearest. In that state, with one unpaired electron and 50% of the atoms' spin on one Cu, one Se and one H, it has 1 Cu at 1.59 Å and 2 Sc at 2.10 Å. Stiff modes rule the phonons' mean energy, so the Huang–Rhys factor is a lower bound. In our tests in GaN, this method's emission peaks were 0.15 to 0.9 eV too low."]}, "run_times": {"this_property": ["Our DFT code, r²SCAN single point (12 atoms, 48 k-points): 14 s on 4 vCPUs (Intel Xeon).", "Our DFT code, HSE06 single point with band energies (12 atoms, 81 k-points, bands at 1 k-point): 94 s on 16 vCPUs (AMD EPYC).", "Our DFT code, r²SCAN single point with band energies (12 atoms, 96 k-points, bands at 4 k-points): 33 s on 4 vCPUs (Intel Xeon).", "Our DFT code, r²SCAN DFPT Γ-point phonons, permittivity and Born charges with their ground state (12 atoms, 96 k-points, further k-points of its own for the field's response): 53 s on 16 vCPUs (AMD EPYC).", "pydefect, finite-size charge corrections, 13 runs: 1 to 3 s each on 4 vCPUs (AMD EPYC), summing to 27 s.", "Its runs, timed or not, include those on the perfect crystal, and any on an element, but not those behind its hull of competing phases."]}}